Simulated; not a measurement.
{"formula": "Ba2Sb2O7", "space_group": "Imma", "property": "relaxed structure and formation energy", "method": {"name": "r²SCAN", "program": "dft", "known_error": "On oxides and halides in our tests, it missed measured formation enthalpies by 0.07 eV per atom and volumes by 1% on average. Its competing phases and elements may have used any of our builds. Put on one zero, their energies agreed within 0.13 meV per atom in nine of ten, but about one magnetic run in fifty ended in another state."}, "notes": ["A learned potential took the relaxation's first steps, and DFT finished it. No distortion of lower symmetry was looked for, except any that an order of spins or orbitals brings, so the crystal may be unstable against one.", "The values with spin–orbit coupling rest on a further run, with no atom moved. All the others leave it out.", "The hull is built from a list of measured and predicted phases of these elements, in the same method. Most of those were relaxed by a learned potential and then loosely by DFT, which in a few left the potential's cell as it was.", "A label such as Ba1 counts that element's sites, in the structure's order.", "The formation energy is relative to bcc Ba, rhombohedral Sb and O₂ molecules.", "Our list of phases has no other structure of this formula, so none was compared.", "The relaxed crystal is itself among the listed phases, one from the Materials Project.", "The gap in r²SCAN is typically 20 to 30% too narrow, by our tests."], "values": {"formation_energy_eV_per_atom": -2.243, "energy_above_hull_meV_per_atom": 19, "cohesive_energy_eV_per_atom": 4.88, "band_gap_eV": 1.86, "gap_is_direct": false, "least_direct_gap_eV": 2.2, "density_g_per_cm3": 6.42, "volume_Å3_per_atom": 14.82, "magnetic_order": "none", "formation_energy_with_spin_orbit_eV_per_atom": -2.235, "band_gap_with_spin_orbit_eV": 1.87, "least_direct_gap_with_spin_orbit_eV": 2.21, "dimensions_of_bonding": 3, "is_polar": false, "nearest_neighbours_Å": {"Sb–O": 1.9, "Ba–O": 2.52}, "neighbours": {"Ba1": "8 O (2 at 2.52, 4 at 2.73 and 2 at 2.93 Å) [BaO₈ hexagonal bipyramid]", "Ba2": "8 O (4 at 2.60 and 4 at 2.98 Å)", "Sb1 and Sb2": "6 O at 1.90 to 2.07 Å [SbO₆ octahedron, angles 86 to 94°]", "O1 and O3": "2 Sb at 2.00 to 2.07 Å (137 to 141° apart) and 2 Ba at 2.73 to 2.98 Å", "O2": "1 Sb at 1.90 Å and 3 Ba (1 at 2.52 and 2 at 2.60 Å)"}, "shortest_distances_of_other_pairs_Å": {"Ba–Ba": 3.84, "Ba–Sb": 3.84, "Sb–Sb": 3.84}, "lowest_mixture_of_other_formulas": [{"formula": "BaSb2O6", "space_group": "P-31m", "share_of_atoms": 0.545, "formation_energy_eV_per_atom": -2.075, "structure_is_from": "the Materials Project"}, {"formula": "Ba4Sb2O9", "space_group": "P6_3/m", "share_of_atoms": 0.455, "formation_energy_eV_per_atom": -2.485, "structure_is_by_analogy": true}], "energy_above_that_mixture_meV_per_atom": 19}, "structure": {"cell": {"a": 7.689, "b": 10.618, "c": 7.989}, "sites": [["Ba", "4a", 0, 0, 0], ["Ba", "4c", 0.25, 0.25, 0.25], ["Sb", "4b", 0, 0, 0.5], ["Sb", "4d", 0.25, 0.25, 0.75], ["O", "4e", 0, 0.25, 0.8453], ["O", "8h", 0, 0.0881, 0.2927], ["O", "16j", 0.1964, 0.1197, 0.5763]], "relaxed_in": "r²SCAN", "before_relaxation": {"source": "a calculated one from the Materials Project", "space_group": "Imma", "cell": {"a": 7.792, "b": 10.755, "c": 8.085}, "sites": [["Ba", "4a", 0, 0, 0], ["Ba", "4c", 0.25, 0.25, 0.25], ["Sb", "4b", 0, 0, 0.5], ["Sb", "4d", 0.25, 0.25, 0.75], ["O", "4e", 0, 0.25, 0.8454], ["O", "8h", 0, 0.0881, 0.2925], ["O", "16j", 0.1983, 0.12, 0.5742]]}}, "notes_on_the_results": {"notes": ["Through its 8 O, Ba1 shares edges with 4 Ba and 6 Sb, and corners with 2 Ba and 2 Sb. Through its 8 O, Ba2 shares edges with 6 Ba and 6 Sb. Through its 6 O, Sb1 shares edges with 6 Ba, and corners with 2 Ba and 4 Sb (Sb–O–Sb 141°). Through its 6 O, Sb2 shares edges with 6 Ba, and corners with 6 Sb (Sb–O–Sb 137 to 141°).", "No moments survive from a start with parallel spins.", "The band gap is indirect, from the zone-boundary point k = (0.5, 0, 0.5) to Γ. The least direct gap lies at a point near k = (0, 0, 0.09). Here k is in the reciprocal axes of the conventional cell."]}, "run_times": {"relaxation_and_ground_state": ["The learned potential PET-MAD, first guess at the structure, which DFT may not use (22 atoms): 11 s on 4 vCPUs (AMD EPYC).", "r²SCAN single point, 3 runs (22 atoms): from 6 s (3×3×3 k-mesh) to 15 s (5×5×5 k-mesh) on 4 vCPUs, summing to 29 s.", "r²SCAN relaxation (22 atoms, 3×3×3 k-mesh, 5 steps): 23 s on 4 vCPUs (Intel Xeon Platinum 8259CL).", "r²SCAN single point with band energies, 3 runs (22 atoms, 3×3×3 k-mesh): from 7 s (bands at 9 k-points) to 25 s (bands at 15 k-points) on 4 vCPUs, summing to 51 s.", "r²SCAN+SOC single point with band energies (22 atoms, 3×3×3 k-mesh, bands at 11 k-points): 22 s on 4 vCPUs (AMD EPYC 9R45).", "Together these used 9.1 vCPU-minutes."]}}